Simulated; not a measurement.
{"series": "on β-Si₃N₄(0001) with 6.0 NH₂ and 6.0 NH per nm²: first AlL₃ binds at N–H and loses L as HL; then NH₃ replaces the grafted group's L with NH₂, releasing HL; and in this step NH₃ replaces the grafted group's L with NH₂, releasing HL", "what_changes": "the ligand L", "about": "These values are gathered from the members' own records, and the series may have further members that aren't given here. A pair of members is compared in the methods that have both. The methods disagree on it if two put it in opposite orders, each by more than any stated margin, and it's otherwise too close to tell if one is within that margin. Signs are counted likewise. A percentage is null where the mean size is within the margin. Agreement between methods doesn't show that they're right.", "quantities": [{"quantity": "the barrier from the lowest earlier minimum on the surface to the saddle, in eV", "methods_and_checks": [{"for": ["Cl"], "about": "Plane-wave PAW DFT on slabs in VASP 6.6.1, with no zero-point terms. A learned potential proposed the structures, r²SCAN+rVV10 converged them, and any other method is a single point on those. This sort of step missed our check against measurements. Against 4 measured apparent activation energies, of silanes with silica's OH and of water with Al–CH₃, with zero-point terms added, r²SCAN+rVV10 was off by 0.27 eV on average (31% of their mean size), and too low in 2. On the same structures the error was 0.26 eV (30%) in HSE06-D3(BJ), 0.28 eV (33%) in rev-vdW-DF2, 0.48 eV (56%) in RPBE. Of 5 differences over 0.3 eV between those cases, r²SCAN+rVV10 had the right sign in 3, and was off by 0.45 eV (55%) on average. One reference was measured in supercritical CO₂, and one is our slope through two measured rates. No barrier of a metal precursor, or on a nitride, was checked. As a rough test of energies, one molecule's ligand exchanges in r²SCAN+rVV10 released this share of a whole cycle's measured heat, which includes the film's condensation: 72% for Al₂O₃. These checks, and any counts of repeated searches, are from calculations in our DFT code, another code. On our DFT code's structures for 81 cases, VASP's barriers and energies differed from that code's by a mean 0.016 eV in r²SCAN+rVV10 (1.4% of their mean size), by 0.009 eV or less in HSE06-D3(BJ) and RPBE (under 1%), and by 0.031 eV in rev-vdW-DF2 (3%). In the 38 quickest of 64 cases that were repeated whole, r²SCAN+rVV10's values differed by a median 0.013 eV (1%). But three of those searches ended with another path or site, and had values up to fourfold, or 1.5 eV, apart. RPBE has no dispersion term, so can put a state that dispersion binds, as it does a large adsorbed molecule, far too high. The methods' agreement is therefore also counted without it."}, {"for": ["Me"], "about": "Plane-wave PAW DFT on slabs in VASP 6.6.1, with no zero-point terms. A learned potential proposed the structures, r²SCAN+rVV10 converged them, and any other method is a single point on those. This sort of step missed our check against measurements. Against 4 measured apparent activation energies, of silanes with silica's OH and of water with Al–CH₃, with zero-point terms added, r²SCAN+rVV10 was off by 0.27 eV on average (31% of their mean size), and too low in 2. On the same structures the error was 0.26 eV (30%) in HSE06-D3(BJ), 0.28 eV (33%) in rev-vdW-DF2, 0.48 eV (56%) in RPBE. Of 5 differences over 0.3 eV between those cases, r²SCAN+rVV10 had the right sign in 3, and was off by 0.45 eV (55%) on average. One reference was measured in supercritical CO₂, and one is our slope through two measured rates. No barrier of a metal precursor, or on a nitride, was checked. As a rough test of energies, one molecule's ligand exchanges in r²SCAN+rVV10 released this share of a whole cycle's measured heat, which includes the film's condensation: 72% for Al₂O₃. These checks, and any counts of repeated searches, are from calculations in our DFT code, another code. On our DFT code's structures for 81 cases, VASP's barriers and energies differed from that code's by a mean 0.016 eV in r²SCAN+rVV10 (1.4% of their mean size), by 0.009 eV or less in HSE06-D3(BJ) and RPBE (under 1%), and by 0.031 eV in rev-vdW-DF2 (3%). In the 38 quickest of 64 cases that were repeated whole, r²SCAN+rVV10's values differed by a median 0.013 eV (1%). But three of those searches ended with another path or site, and had values up to fourfold, or 1.5 eV, apart. RPBE has no dispersion term, so can put a state that dispersion binds, as it does a large adsorbed molecule, far too high. The methods' agreement is therefore also counted without it. A value “on a cluster” is a hybrid's on the slab, corrected to the named method on a cluster that is cut from it, and so isn't independent of that hybrid's."}], "members": [{"member": "Cl", "note": "Its own record lists a doubt.", "r²SCAN+rVV10": 0.81, "HSE06-D3(BJ)": 0.85, "rev-vdW-DF2": 0.84, "RPBE": 1.0}, {"member": "Me", "r²SCAN+rVV10": 1.53, "HSE06-D3(BJ)": 1.65, "rev-vdW-DF2": 1.52, "RPBE": 1.61, "ωB97M-V on a cluster": 1.81}], "agreement": {"margin": 0.03, "all methods but RPBE and ωB97M-V on a cluster": {"on_each_member's_sign": {"agree": 2, "disagree": 0}, "on_each_pair's_order": {"agree": 1, "disagree": 0}}, "all methods": {"on_each_member's_sign": {"agree": 2, "disagree": 0}, "on_each_pair's_order": {"agree": 1, "disagree": 0}}, "HSE06-D3(BJ) against r²SCAN+rVV10": {"on_each_member's_sign": {"agree": 2, "disagree": 0}, "on_each_pair's_order": {"agree": 1, "disagree": 0}, "mean_difference": 0.08, "mean_absolute_difference_as_percent_of_the_mean_size": 6.8, "mean_absolute_difference_in_changes_between_members_as_percent_of_their_mean_size": 11.1}, "rev-vdW-DF2 against r²SCAN+rVV10": {"on_each_member's_sign": {"agree": 2, "disagree": 0}, "on_each_pair's_order": {"agree": 1, "disagree": 0}, "mean_difference": 0.01, "mean_absolute_difference_as_percent_of_the_mean_size": 1.7, "mean_absolute_difference_in_changes_between_members_as_percent_of_their_mean_size": 5.6}, "RPBE against r²SCAN+rVV10": {"on_each_member's_sign": {"agree": 2, "disagree": 0}, "on_each_pair's_order": {"agree": 1, "disagree": 0}, "mean_difference": 0.135, "mean_absolute_difference_as_percent_of_the_mean_size": 11.5, "mean_absolute_difference_in_changes_between_members_as_percent_of_their_mean_size": 15.3}}}, {"quantity": "the largest rise on the whole way from the reactants to the products, any desorption included, in eV", "methods_and_checks": [{"for": ["Cl"], "about": "Plane-wave PAW DFT on slabs in VASP 6.6.1, with no zero-point terms. A learned potential proposed the structures, r²SCAN+rVV10 converged them, and any other method is a single point on those. This sort of step missed our check against measurements. Against 4 measured apparent activation energies, of silanes with silica's OH and of water with Al–CH₃, with zero-point terms added, r²SCAN+rVV10 was off by 0.27 eV on average (31% of their mean size), and too low in 2. On the same structures the error was 0.26 eV (30%) in HSE06-D3(BJ), 0.28 eV (33%) in rev-vdW-DF2, 0.48 eV (56%) in RPBE. Of 5 differences over 0.3 eV between those cases, r²SCAN+rVV10 had the right sign in 3, and was off by 0.45 eV (55%) on average. One reference was measured in supercritical CO₂, and one is our slope through two measured rates. No barrier of a metal precursor, or on a nitride, was checked. As a rough test of energies, one molecule's ligand exchanges in r²SCAN+rVV10 released this share of a whole cycle's measured heat, which includes the film's condensation: 72% for Al₂O₃. These checks, and any counts of repeated searches, are from calculations in our DFT code, another code. On our DFT code's structures for 81 cases, VASP's barriers and energies differed from that code's by a mean 0.016 eV in r²SCAN+rVV10 (1.4% of their mean size), by 0.009 eV or less in HSE06-D3(BJ) and RPBE (under 1%), and by 0.031 eV in rev-vdW-DF2 (3%). In the 38 quickest of 64 cases that were repeated whole, r²SCAN+rVV10's values differed by a median 0.013 eV (1%). But three of those searches ended with another path or site, and had values up to fourfold, or 1.5 eV, apart. RPBE has no dispersion term, so can put a state that dispersion binds, as it does a large adsorbed molecule, far too high. The methods' agreement is therefore also counted without it."}, {"for": ["Me"], "about": "Plane-wave PAW DFT on slabs in VASP 6.6.1, with no zero-point terms. A learned potential proposed the structures, r²SCAN+rVV10 converged them, and any other method is a single point on those. This sort of step missed our check against measurements. Against 4 measured apparent activation energies, of silanes with silica's OH and of water with Al–CH₃, with zero-point terms added, r²SCAN+rVV10 was off by 0.27 eV on average (31% of their mean size), and too low in 2. On the same structures the error was 0.26 eV (30%) in HSE06-D3(BJ), 0.28 eV (33%) in rev-vdW-DF2, 0.48 eV (56%) in RPBE. Of 5 differences over 0.3 eV between those cases, r²SCAN+rVV10 had the right sign in 3, and was off by 0.45 eV (55%) on average. One reference was measured in supercritical CO₂, and one is our slope through two measured rates. No barrier of a metal precursor, or on a nitride, was checked. As a rough test of energies, one molecule's ligand exchanges in r²SCAN+rVV10 released this share of a whole cycle's measured heat, which includes the film's condensation: 72% for Al₂O₃. These checks, and any counts of repeated searches, are from calculations in our DFT code, another code. On our DFT code's structures for 81 cases, VASP's barriers and energies differed from that code's by a mean 0.016 eV in r²SCAN+rVV10 (1.4% of their mean size), by 0.009 eV or less in HSE06-D3(BJ) and RPBE (under 1%), and by 0.031 eV in rev-vdW-DF2 (3%). In the 38 quickest of 64 cases that were repeated whole, r²SCAN+rVV10's values differed by a median 0.013 eV (1%). But three of those searches ended with another path or site, and had values up to fourfold, or 1.5 eV, apart. RPBE has no dispersion term, so can put a state that dispersion binds, as it does a large adsorbed molecule, far too high. The methods' agreement is therefore also counted without it. A value “on a cluster” is a hybrid's on the slab, corrected to the named method on a cluster that is cut from it, and so isn't independent of that hybrid's."}], "members": [{"member": "Cl", "note": "Its own record lists a doubt.", "r²SCAN+rVV10": 1.76, "HSE06-D3(BJ)": 1.8, "rev-vdW-DF2": 1.68, "RPBE": 1.4}, {"member": "Me", "r²SCAN+rVV10": 1.53, "HSE06-D3(BJ)": 1.65, "rev-vdW-DF2": 1.52, "RPBE": 1.61, "ωB97M-V on a cluster": 1.81}], "agreement": {"margin": 0.03, "all methods but RPBE and ωB97M-V on a cluster": {"on_each_member's_sign": {"agree": 2, "disagree": 0}, "on_each_pair's_order": {"agree": 1, "disagree": 0}}, "all methods": {"on_each_member's_sign": {"agree": 2, "disagree": 0}, "on_each_pair's_order": {"agree": 0, "disagree": 1}}, "HSE06-D3(BJ) against r²SCAN+rVV10": {"on_each_member's_sign": {"agree": 2, "disagree": 0}, "on_each_pair's_order": {"agree": 1, "disagree": 0}, "mean_difference": 0.08, "mean_absolute_difference_as_percent_of_the_mean_size": 4.9, "mean_absolute_difference_in_changes_between_members_as_percent_of_their_mean_size": 34.8}, "rev-vdW-DF2 against r²SCAN+rVV10": {"on_each_member's_sign": {"agree": 2, "disagree": 0}, "on_each_pair's_order": {"agree": 1, "disagree": 0}, "mean_difference": -0.045, "mean_absolute_difference_as_percent_of_the_mean_size": 2.7, "mean_absolute_difference_in_changes_between_members_as_percent_of_their_mean_size": 30.4}, "RPBE against r²SCAN+rVV10": {"on_each_member's_sign": {"agree": 2, "disagree": 0}, "on_each_pair's_order": {"agree": 0, "disagree": 1}, "mean_difference": -0.14, "mean_absolute_difference_as_percent_of_the_mean_size": 13.4, "mean_absolute_difference_in_changes_between_members_as_percent_of_their_mean_size": 191.3}}}, {"quantity": "the saddle's energy from the gas, in eV", "methods_and_checks": [{"for": ["Cl"], "about": "Plane-wave PAW DFT on slabs in VASP 6.6.1, with no zero-point terms. A learned potential proposed the structures, r²SCAN+rVV10 converged them, and any other method is a single point on those. This sort of step missed our check against measurements. Against 4 measured apparent activation energies, of silanes with silica's OH and of water with Al–CH₃, with zero-point terms added, r²SCAN+rVV10 was off by 0.27 eV on average (31% of their mean size), and too low in 2. On the same structures the error was 0.26 eV (30%) in HSE06-D3(BJ), 0.28 eV (33%) in rev-vdW-DF2, 0.48 eV (56%) in RPBE. Of 5 differences over 0.3 eV between those cases, r²SCAN+rVV10 had the right sign in 3, and was off by 0.45 eV (55%) on average. One reference was measured in supercritical CO₂, and one is our slope through two measured rates. No barrier of a metal precursor, or on a nitride, was checked. As a rough test of energies, one molecule's ligand exchanges in r²SCAN+rVV10 released this share of a whole cycle's measured heat, which includes the film's condensation: 72% for Al₂O₃. These checks, and any counts of repeated searches, are from calculations in our DFT code, another code. On our DFT code's structures for 81 cases, VASP's barriers and energies differed from that code's by a mean 0.016 eV in r²SCAN+rVV10 (1.4% of their mean size), by 0.009 eV or less in HSE06-D3(BJ) and RPBE (under 1%), and by 0.031 eV in rev-vdW-DF2 (3%). In the 38 quickest of 64 cases that were repeated whole, r²SCAN+rVV10's values differed by a median 0.013 eV (1%). But three of those searches ended with another path or site, and had values up to fourfold, or 1.5 eV, apart. RPBE has no dispersion term, so can put a state that dispersion binds, as it does a large adsorbed molecule, far too high. The methods' agreement is therefore also counted without it."}, {"for": ["Me"], "about": "Plane-wave PAW DFT on slabs in VASP 6.6.1, with no zero-point terms. A learned potential proposed the structures, r²SCAN+rVV10 converged them, and any other method is a single point on those. This sort of step missed our check against measurements. Against 4 measured apparent activation energies, of silanes with silica's OH and of water with Al–CH₃, with zero-point terms added, r²SCAN+rVV10 was off by 0.27 eV on average (31% of their mean size), and too low in 2. On the same structures the error was 0.26 eV (30%) in HSE06-D3(BJ), 0.28 eV (33%) in rev-vdW-DF2, 0.48 eV (56%) in RPBE. Of 5 differences over 0.3 eV between those cases, r²SCAN+rVV10 had the right sign in 3, and was off by 0.45 eV (55%) on average. One reference was measured in supercritical CO₂, and one is our slope through two measured rates. No barrier of a metal precursor, or on a nitride, was checked. As a rough test of energies, one molecule's ligand exchanges in r²SCAN+rVV10 released this share of a whole cycle's measured heat, which includes the film's condensation: 72% for Al₂O₃. These checks, and any counts of repeated searches, are from calculations in our DFT code, another code. On our DFT code's structures for 81 cases, VASP's barriers and energies differed from that code's by a mean 0.016 eV in r²SCAN+rVV10 (1.4% of their mean size), by 0.009 eV or less in HSE06-D3(BJ) and RPBE (under 1%), and by 0.031 eV in rev-vdW-DF2 (3%). In the 38 quickest of 64 cases that were repeated whole, r²SCAN+rVV10's values differed by a median 0.013 eV (1%). But three of those searches ended with another path or site, and had values up to fourfold, or 1.5 eV, apart. RPBE has no dispersion term, so can put a state that dispersion binds, as it does a large adsorbed molecule, far too high. The methods' agreement is therefore also counted without it. A value “on a cluster” is a hybrid's on the slab, corrected to the named method on a cluster that is cut from it, and so isn't independent of that hybrid's."}], "members": [{"member": "Cl", "note": "Its own record lists a doubt.", "r²SCAN+rVV10": 0.36, "HSE06-D3(BJ)": 0.41, "rev-vdW-DF2": 0.42, "RPBE": 0.86}, {"member": "Me", "r²SCAN+rVV10": 1.1, "HSE06-D3(BJ)": 1.21, "rev-vdW-DF2": 1.11, "RPBE": 1.47, "ωB97M-V on a cluster": 1.38}], "agreement": {"margin": 0.03, "all methods but RPBE and ωB97M-V on a cluster": {"on_each_member's_sign": {"agree": 2, "disagree": 0}, "on_each_pair's_order": {"agree": 1, "disagree": 0}}, "all methods": {"on_each_member's_sign": {"agree": 2, "disagree": 0}, "on_each_pair's_order": {"agree": 1, "disagree": 0}}, "HSE06-D3(BJ) against r²SCAN+rVV10": {"on_each_member's_sign": {"agree": 2, "disagree": 0}, "on_each_pair's_order": {"agree": 1, "disagree": 0}, "mean_difference": 0.08, "mean_absolute_difference_as_percent_of_the_mean_size": 11.0, "mean_absolute_difference_in_changes_between_members_as_percent_of_their_mean_size": 8.1}, "rev-vdW-DF2 against r²SCAN+rVV10": {"on_each_member's_sign": {"agree": 2, "disagree": 0}, "on_each_pair's_order": {"agree": 1, "disagree": 0}, "mean_difference": 0.035, "mean_absolute_difference_as_percent_of_the_mean_size": 4.8, "mean_absolute_difference_in_changes_between_members_as_percent_of_their_mean_size": 6.8}, "RPBE against r²SCAN+rVV10": {"on_each_member's_sign": {"agree": 2, "disagree": 0}, "on_each_pair's_order": {"agree": 1, "disagree": 0}, "mean_difference": 0.435, "mean_absolute_difference_as_percent_of_the_mean_size": 59.6, "mean_absolute_difference_in_changes_between_members_as_percent_of_their_mean_size": 17.6}}}, {"quantity": "the adsorption energy, in eV", "methods_and_checks": [{"for": ["Cl"], "about": "Plane-wave PAW DFT on slabs in VASP 6.6.1, with no zero-point terms. A learned potential proposed the structures, r²SCAN+rVV10 converged them, and any other method is a single point on those. This sort of step missed our check against measurements. Against 4 measured apparent activation energies, of silanes with silica's OH and of water with Al–CH₃, with zero-point terms added, r²SCAN+rVV10 was off by 0.27 eV on average (31% of their mean size), and too low in 2. On the same structures the error was 0.26 eV (30%) in HSE06-D3(BJ), 0.28 eV (33%) in rev-vdW-DF2, 0.48 eV (56%) in RPBE. Of 5 differences over 0.3 eV between those cases, r²SCAN+rVV10 had the right sign in 3, and was off by 0.45 eV (55%) on average. One reference was measured in supercritical CO₂, and one is our slope through two measured rates. No barrier of a metal precursor, or on a nitride, was checked. As a rough test of energies, one molecule's ligand exchanges in r²SCAN+rVV10 released this share of a whole cycle's measured heat, which includes the film's condensation: 72% for Al₂O₃. These checks, and any counts of repeated searches, are from calculations in our DFT code, another code. On our DFT code's structures for 81 cases, VASP's barriers and energies differed from that code's by a mean 0.016 eV in r²SCAN+rVV10 (1.4% of their mean size), by 0.009 eV or less in HSE06-D3(BJ) and RPBE (under 1%), and by 0.031 eV in rev-vdW-DF2 (3%). In the 38 quickest of 64 cases that were repeated whole, r²SCAN+rVV10's values differed by a median 0.013 eV (1%). But three of those searches ended with another path or site, and had values up to fourfold, or 1.5 eV, apart. RPBE has no dispersion term, so can put a state that dispersion binds, as it does a large adsorbed molecule, far too high. The methods' agreement is therefore also counted without it."}, {"for": ["Me"], "about": "Plane-wave PAW DFT on slabs in VASP 6.6.1, with no zero-point terms. A learned potential proposed the structures, r²SCAN+rVV10 converged them, and any other method is a single point on those. This sort of step missed our check against measurements. Against 4 measured apparent activation energies, of silanes with silica's OH and of water with Al–CH₃, with zero-point terms added, r²SCAN+rVV10 was off by 0.27 eV on average (31% of their mean size), and too low in 2. On the same structures the error was 0.26 eV (30%) in HSE06-D3(BJ), 0.28 eV (33%) in rev-vdW-DF2, 0.48 eV (56%) in RPBE. Of 5 differences over 0.3 eV between those cases, r²SCAN+rVV10 had the right sign in 3, and was off by 0.45 eV (55%) on average. One reference was measured in supercritical CO₂, and one is our slope through two measured rates. No barrier of a metal precursor, or on a nitride, was checked. As a rough test of energies, one molecule's ligand exchanges in r²SCAN+rVV10 released this share of a whole cycle's measured heat, which includes the film's condensation: 72% for Al₂O₃. These checks, and any counts of repeated searches, are from calculations in our DFT code, another code. On our DFT code's structures for 81 cases, VASP's barriers and energies differed from that code's by a mean 0.016 eV in r²SCAN+rVV10 (1.4% of their mean size), by 0.009 eV or less in HSE06-D3(BJ) and RPBE (under 1%), and by 0.031 eV in rev-vdW-DF2 (3%). In the 38 quickest of 64 cases that were repeated whole, r²SCAN+rVV10's values differed by a median 0.013 eV (1%). But three of those searches ended with another path or site, and had values up to fourfold, or 1.5 eV, apart. RPBE has no dispersion term, so can put a state that dispersion binds, as it does a large adsorbed molecule, far too high. The methods' agreement is therefore also counted without it. A value “on a cluster” is a hybrid's on the slab, corrected to the named method on a cluster that is cut from it, and so isn't independent of that hybrid's."}], "members": [{"member": "Cl", "note": "Its own record lists a doubt.", "r²SCAN+rVV10": -0.44, "HSE06-D3(BJ)": -0.44, "rev-vdW-DF2": -0.42, "RPBE": -0.17}, {"member": "Me", "r²SCAN+rVV10": -0.43, "HSE06-D3(BJ)": -0.43, "rev-vdW-DF2": -0.41, "RPBE": -0.13, "ωB97M-V on a cluster": -0.43}], "agreement": {"margin": 0.03, "all methods but RPBE and ωB97M-V on a cluster": {"on_each_member's_sign": {"agree": 2, "disagree": 0}, "on_each_pair's_order": {"agree": 0, "disagree": 0, "too_close_to_tell": 1}}, "all methods": {"on_each_member's_sign": {"agree": 2, "disagree": 0}, "on_each_pair's_order": {"agree": 0, "disagree": 0, "too_close_to_tell": 1}}, "HSE06-D3(BJ) against r²SCAN+rVV10": {"on_each_member's_sign": {"agree": 2, "disagree": 0}, "on_each_pair's_order": {"agree": 0, "disagree": 0, "too_close_to_tell": 1}, "mean_difference": 0.0, "mean_absolute_difference_as_percent_of_the_mean_size": 0.0, "mean_absolute_difference_in_changes_between_members_as_percent_of_their_mean_size": null}, "rev-vdW-DF2 against r²SCAN+rVV10": {"on_each_member's_sign": {"agree": 2, "disagree": 0}, "on_each_pair's_order": {"agree": 0, "disagree": 0, "too_close_to_tell": 1}, "mean_difference": 0.02, "mean_absolute_difference_as_percent_of_the_mean_size": 4.6, "mean_absolute_difference_in_changes_between_members_as_percent_of_their_mean_size": null}, "RPBE against r²SCAN+rVV10": {"on_each_member's_sign": {"agree": 2, "disagree": 0}, "on_each_pair's_order": {"agree": 0, "disagree": 0, "too_close_to_tell": 1}, "mean_difference": 0.285, "mean_absolute_difference_as_percent_of_the_mean_size": 65.5, "mean_absolute_difference_in_changes_between_members_as_percent_of_their_mean_size": null}}}, {"quantity": "the reaction energy, in eV", "methods_and_checks": [{"for": ["Cl"], "about": "Plane-wave PAW DFT on slabs in VASP 6.6.1, with no zero-point terms. A learned potential proposed the structures, r²SCAN+rVV10 converged them, and any other method is a single point on those. This sort of step missed our check against measurements. Against 4 measured apparent activation energies, of silanes with silica's OH and of water with Al–CH₃, with zero-point terms added, r²SCAN+rVV10 was off by 0.27 eV on average (31% of their mean size), and too low in 2. On the same structures the error was 0.26 eV (30%) in HSE06-D3(BJ), 0.28 eV (33%) in rev-vdW-DF2, 0.48 eV (56%) in RPBE. Of 5 differences over 0.3 eV between those cases, r²SCAN+rVV10 had the right sign in 3, and was off by 0.45 eV (55%) on average. One reference was measured in supercritical CO₂, and one is our slope through two measured rates. No barrier of a metal precursor, or on a nitride, was checked. As a rough test of energies, one molecule's ligand exchanges in r²SCAN+rVV10 released this share of a whole cycle's measured heat, which includes the film's condensation: 72% for Al₂O₃. These checks, and any counts of repeated searches, are from calculations in our DFT code, another code. On our DFT code's structures for 81 cases, VASP's barriers and energies differed from that code's by a mean 0.016 eV in r²SCAN+rVV10 (1.4% of their mean size), by 0.009 eV or less in HSE06-D3(BJ) and RPBE (under 1%), and by 0.031 eV in rev-vdW-DF2 (3%). In the 38 quickest of 64 cases that were repeated whole, r²SCAN+rVV10's values differed by a median 0.013 eV (1%). But three of those searches ended with another path or site, and had values up to fourfold, or 1.5 eV, apart. RPBE has no dispersion term, so can put a state that dispersion binds, as it does a large adsorbed molecule, far too high. The methods' agreement is therefore also counted without it."}, {"for": ["Me"], "about": "Plane-wave PAW DFT on slabs in VASP 6.6.1, with no zero-point terms. A learned potential proposed the structures, r²SCAN+rVV10 converged them, and any other method is a single point on those. This sort of step missed our check against measurements. Against 4 measured apparent activation energies, of silanes with silica's OH and of water with Al–CH₃, with zero-point terms added, r²SCAN+rVV10 was off by 0.27 eV on average (31% of their mean size), and too low in 2. On the same structures the error was 0.26 eV (30%) in HSE06-D3(BJ), 0.28 eV (33%) in rev-vdW-DF2, 0.48 eV (56%) in RPBE. Of 5 differences over 0.3 eV between those cases, r²SCAN+rVV10 had the right sign in 3, and was off by 0.45 eV (55%) on average. One reference was measured in supercritical CO₂, and one is our slope through two measured rates. No barrier of a metal precursor, or on a nitride, was checked. As a rough test of energies, one molecule's ligand exchanges in r²SCAN+rVV10 released this share of a whole cycle's measured heat, which includes the film's condensation: 72% for Al₂O₃. These checks, and any counts of repeated searches, are from calculations in our DFT code, another code. On our DFT code's structures for 81 cases, VASP's barriers and energies differed from that code's by a mean 0.016 eV in r²SCAN+rVV10 (1.4% of their mean size), by 0.009 eV or less in HSE06-D3(BJ) and RPBE (under 1%), and by 0.031 eV in rev-vdW-DF2 (3%). In the 38 quickest of 64 cases that were repeated whole, r²SCAN+rVV10's values differed by a median 0.013 eV (1%). But three of those searches ended with another path or site, and had values up to fourfold, or 1.5 eV, apart. RPBE has no dispersion term, so can put a state that dispersion binds, as it does a large adsorbed molecule, far too high. The methods' agreement is therefore also counted without it. A value “on a cluster” is a hybrid's on the slab, corrected to the named method on a cluster that is cut from it, and so isn't independent of that hybrid's."}], "members": [{"member": "Cl", "note": "Its own record lists a doubt.", "r²SCAN+rVV10": 1.27, "HSE06-D3(BJ)": 1.32, "rev-vdW-DF2": 1.22, "RPBE": 1.24}, {"member": "Me", "r²SCAN+rVV10": -0.94, "HSE06-D3(BJ)": -0.86, "rev-vdW-DF2": -0.89, "RPBE": -0.87, "ωB97M-V on a cluster": -0.89}], "agreement": {"margin": 0.03, "all methods but RPBE and ωB97M-V on a cluster": {"on_each_member's_sign": {"agree": 2, "disagree": 0}, "on_each_pair's_order": {"agree": 1, "disagree": 0}}, "all methods": {"on_each_member's_sign": {"agree": 2, "disagree": 0}, "on_each_pair's_order": {"agree": 1, "disagree": 0}}, "HSE06-D3(BJ) against r²SCAN+rVV10": {"on_each_member's_sign": {"agree": 2, "disagree": 0}, "on_each_pair's_order": {"agree": 1, "disagree": 0}, "mean_difference": 0.065, "mean_absolute_difference_as_percent_of_the_mean_size": 5.9, "mean_absolute_difference_in_changes_between_members_as_percent_of_their_mean_size": 1.4}, "rev-vdW-DF2 against r²SCAN+rVV10": {"on_each_member's_sign": {"agree": 2, "disagree": 0}, "on_each_pair's_order": {"agree": 1, "disagree": 0}, "mean_difference": 0.0, "mean_absolute_difference_as_percent_of_the_mean_size": 4.5, "mean_absolute_difference_in_changes_between_members_as_percent_of_their_mean_size": 4.5}, "RPBE against r²SCAN+rVV10": {"on_each_member's_sign": {"agree": 2, "disagree": 0}, "on_each_pair's_order": {"agree": 1, "disagree": 0}, "mean_difference": 0.02, "mean_absolute_difference_as_percent_of_the_mean_size": 4.5, "mean_absolute_difference_in_changes_between_members_as_percent_of_their_mean_size": 4.5}}}]}